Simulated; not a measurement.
{"film": "organosilicate glass (SiCOH) with one methyl group to each Si", "gas": "HF", "method": "Plane-wave PAW DFT in VASP 6.6.1, at Γ, in fixed periodic cells with one neutral molecule or atom of the gas. The learned potential PET-MAD-S 1.6, with D3, proposed the sites and paths, and chose the optimiser's steps. Any structure here was then relaxed on r²SCAN+rVV10's own forces, with a cutoff of 400 eV and VASP's standard PAW datasets for most non-metals. Those settings also gave the vibrations, and leave multiple bonds such as N₂'s about 1% too long. Energies are single points at those structures, with more accurate datasets and a cutoff of 600 eV, in r²SCAN+rVV10, rev-vdW-DF2, PBE0-D3(BJ) and r²SCAN. The last lacks long-range dispersion, and any of them may prefer another site or path than the first's. Spin is assumed to be absent. Energies have no zero-point or thermal term, unless they say so.", "cells": "The film is modelled by 5 periodic cells, with no surface, which were chosen from 12 for a low energy and a wide gap. Each was built from chosen groups, with no dangling bond, by Wooten, Winer and Weaire's bond switching on our own rough springs, at a chosen 1.3 g/cm³, so its chemistry is assumed, and a deposited film has more defects. The learned potential PET-MAD-S 1.6 then relaxed each, with or without a brief anneal, and kept whichever of 70 or more local disturbances lowered it, and r²SCAN+rVV10 relaxed it to zero stress. This case tried 5 of them, with their atoms relaxed again in VASP.", "check_against_measurements": "This case has no verdict of its own. r²SCAN+rVV10's medians, with zero-point energy, were compared with measurements by marks that were set beforehand. Plain, melt-quenched amorphous SiO₂ passes, against silica glass. For He, Ne, H₂, O₂, Ar and N₂ the barriers to diffusion are off by 0.11 eV (14%) on average, and the permeabilities, at 200 to 1,000 °C, by a factor of 5. With Kr too, the permeabilities' activation energies are off by 0.16 eV (19%). Ar's barriers are too high, and O₂'s and N₂'s too low. SiO₂ of ordinary density that was built by bond switching is too open: its permeabilities are about 30 times too high, and their activation energies just miss their mark of 25%. A looser set of four barriers to diffusion, whose real films may differ from these cells, is off by 44%, and misses its mark of 35%. He's in amorphous ZrSiO₄ is within 1%, and water's is too low by under 10% in SiO₂ and by about a quarter in porous SiCOH, but H₂'s in hydrogenated carbon is six times too high. Against membranes that probably have pores or defects, with no mark, the activation energies of He and H₂ in SiC:H are six to eight times too high, and in the most methylated SiCOH, He's is about 20% too high and CO₂'s a third of the measured one. So a deposited film may pass a gas far more easily than these cells do.", "known_errors": "These are of the barrier to permeation in r²SCAN+rVV10, with percentages of the values' mean size. A case's cells scatter by 0.42 eV (37%) on average, as a standard deviation, so a median of five is itself rough. In cells of 22 films, nearly all of light elements, eight k-points or single points in a second code (our DFT code) each moved it by under 0.01 eV (under 1%) on average. Relaxing at the final settings moved it by 0.02 eV (1%), mostly through one cell that fell by a fifth. In the learned potential, eight copies of the cell with one molecule lowered it by 0.04 eV (3%) on average, and by up to 0.12 eV, in the 20 that converged. A harder search from another seed gave the same value, to 0.03 eV, in 24 of 28 cells, a lower one in two, a higher one in one, and no path in one. ", "film_alone": {"atoms_in_a_cell": {"Si": 22, "C": 22, "O": 33, "H": 66}, "density_g_per_cm3": 1.49, "median_gap_at_Γ_eV": {"r²SCAN+rVV10": 5.89, "rev-vdW-DF2": 5.12, "PBE0-D3(BJ)": 7.6, "r²SCAN": 6.04}}, "definitions": "A cell's path is the lowest that was found on which the gas can go on without end, in any one direction, through the periodic film. A window is a narrow place between two voids, and a top is a maximum of the energy along a path. The barrier to permeation is the highest top's energy minus the free gas's, and is negative where the whole path lies below that. The barrier to diffusion is that top's energy minus the cell's lowest site's, for a gas that has come to equilibrium among the sites. The gas has to stay whole, with no new covalent bond, though it may bind to a metal's ion, and H₂O, NH₃, HF and H₂ to any cation. Nothing here includes pinholes, cracks, grain boundaries, pores wider than a cell or transport after a reaction, any of which can carry far more in a real film. The potential searched the windows, dropping any hop in which the gas reacts, and it alone shows that a path joins up. DFT converged those of its tops that could be the highest, and their rivals, and then relaxed to both sides of the highest. A ring is a loop of the film's bonds at that top. The gas is followed in straight lines from the top to the minima on both sides, and may cross the smallest ring well before or after the top, which counts only if that ring is still whole. A larger ring is also named if one was found around the gas at the top. A top's lowest vibration is taken for the one along the path, and is left out. The gas's vibrations are harmonic, with the film held. One whose force constant is negative or under 0.05 eV/Å² is listed as soft, and is raised to that wherever it's used. The film's strain energy is that of its atoms as they stand, with the gas taken away, minus the relaxed film's. Two of the film's atoms count as bonded up to 0.33 Å beyond their covalent radii's sum, but not a metal to a metal, Si or Ge, nor two cations that only share an edge. A bond is listed as broken or made only if their distance also changes by more than 0.5 Å.", "cells_with_a_value": 5, "doubts": ["Some of these results are doubtful; see the notes after them."], "median_barrier_to_permeation_eV": {"r²SCAN+rVV10": -0.18, "rev-vdW-DF2": -0.06, "PBE0-D3(BJ)": -0.09, "r²SCAN": -0.05}, "methods_with_dispersion_agree_on_that": {"on_the_sign": true, "spread_eV": 0.12, "as_a_percent_of_r²SCAN+rVV10's": 67}, "median_barrier_to_diffusion_eV": {"r²SCAN+rVV10": 0.39, "rev-vdW-DF2": 0.45, "PBE0-D3(BJ)": 0.41, "r²SCAN": 0.39}, "r²SCAN+rVV10's_medians_with_the_gas's_zero-point_energy_eV": {"permeation": -0.11, "diffusion": 0.39}, "rough_permeability": {"about": "By transition-state theory at each cell's highest top alone: (kT/h) × (q_top/q_gas) × exp(−E/kT) × L²/(3V) ÷ RT. E is the barrier to permeation with no zero-point energy, L the path's repeat and V the cell's volume. q_top is the partition function of the gas's vibrations there, less the lowest, and q_gas the free ideal gas's in a unit volume, both from the bottoms of their wells. Every method takes r²SCAN+rVV10's vibrations. For a dilute gas, the flux through a film is this times the difference in pressure, divided by the thickness. It leaves out other paths and tops, tunnelling, the film's own motion and any change in the film on heating. It's therefore uncertain by a power of ten at best, and by many where the barrier is high, the film is cold or the cells differ. At 25 °C the median cell's lowest site would be half full at about 1e3 Pa, above which the gas isn't dilute and this may not hold.", "median_log10_of_mol_per_m_s_Pa": {"25 °C": {"r²SCAN+rVV10": -12.6, "rev-vdW-DF2": -14.4, "PBE0-D3(BJ)": -13.9, "r²SCAN": -14.6}, "200 °C": {"r²SCAN+rVV10": -13.3, "rev-vdW-DF2": -14.5, "PBE0-D3(BJ)": -14.1, "r²SCAN": -14.6}, "400 °C": {"r²SCAN+rVV10": -13.6, "rev-vdW-DF2": -14.4, "PBE0-D3(BJ)": -14.3, "r²SCAN": -14.6}}, "r²SCAN+rVV10's_in_each_cell": {"25 °C": [-12.6, -13.7, -12.0, -12.9, -10.9], "200 °C": [-13.3, -13.7, -13.1, -13.7, -11.8], "400 °C": [-13.6, -13.6, -13.7, -14.1, -12.2]}}, "by_cell": {"cell 1": {"search": "The potential tried 74 windows and relaxed 80 hops among 118 sites, in 48,736 force calls. The path repeats after 21.0 Å. DFT was run at 8 of its 13 tops, and at 8 of rival paths.", "highest_top": {"energy_above_the_free_gas_eV": {"r²SCAN+rVV10": -0.16, "rev-vdW-DF2": -0.06, "PBE0-D3(BJ)": -0.09, "r²SCAN": -0.05}, "r²SCAN+rVV10": {"it_is": "a converged saddle", "zero-point_energy_above_the_free_gas's_eV": 0.08, "gas's_wavenumbers_per_cm": [130, 240, 740, 840, 3350], "gas's_bonds_Å": [0.96], "nearest_contacts_Å": "H···O 1.57, F···H 2.08, H···O 2.61, H···Si 2.63, F···H 2.63, F···H 2.69", "gas's_Bader_charge": -0.05, "from_its_centre_to_the_untouched_film's_nearest_atom_Å": 0.51, "film's_largest_move_Å": "H 2.07", "film's_strain_energy_eV": 0.36, "film's_bonds_changed": "none", "gas's_atoms_from_its_centre_Å": "F -0.02 -0.02 0.04; H 0.33 0.30 -0.80", "film's_atoms_within_4_Å_of_that_centre": "H -1.72 0.70 1.00; O 0.88 0.83 -2.16; H 1.73 -1.49 1.33; H 0.51 -2.57 0.69; H -1.01 2.74 -0.62; H 1.17 2.68 0.71; C 1.59 -2.45 0.83; O 1.83 -1.56 -1.86; C -2.16 0.88 1.98; H 2.58 1.74 0.19; H -1.94 1.93 -1.88; C -1.19 2.70 -1.70; Si 1.83 -0.31 -2.87; H -1.85 1.88 2.33; Si 0.36 2.34 -2.62; C 2.23 2.75 0.41; H -1.63 -1.17 -2.96; Si 2.50 -2.54 -0.75; Si -1.64 -0.34 3.26; O -0.08 -0.05 3.70; O -1.65 -1.90 2.72; H -3.49 -1.52 0.54; H -3.25 0.90 1.88"}}, "barrier_to_diffusion_eV": {"r²SCAN+rVV10": 0.42, "rev-vdW-DF2": 0.49, "PBE0-D3(BJ)": 0.42, "r²SCAN": 0.42}, "the_step_across_that_top_in_r²SCAN+rVV10": {"gas's_move_Å": 3.9, "film's_largest_move_Å": 1.1, "smallest_ring_found_that_the_gas_passes_through": "our search found none, but can miss a large one", "top_above_the_minima_on_its_two_sides,_at_the_relaxations'_settings_eV": [0.12, 0.33]}}, "cell 2": {"search": "The potential tried 74 windows and relaxed 80 hops among 114 sites, in 47,485 force calls. The path repeats after 11.2 Å. DFT was run at 5 of its 8 tops, and at 7 of rival paths.", "highest_top": {"energy_above_the_free_gas_eV": {"r²SCAN+rVV10": -0.04, "rev-vdW-DF2": 0.07, "PBE0-D3(BJ)": 0.06, "r²SCAN": 0.09}, "r²SCAN+rVV10": {"it_is": "a converged saddle", "zero-point_energy_above_the_free_gas's_eV": 0.03, "gas's_wavenumbers_per_cm": [70, 110, 160, 340, 3960], "gas's_bonds_Å": [0.936], "nearest_contacts_Å": "H···H 1.98, H···H 2.00, H···C 2.24, F···H 2.52, F···H 2.54, F···H 2.64", "gas's_Bader_charge": -0.03, "from_its_centre_to_the_untouched_film's_nearest_atom_Å": 1.59, "film's_largest_move_Å": "H 1.23", "film's_strain_energy_eV": 0.23, "film's_bonds_changed": "none", "gas's_atoms_from_its_centre_Å": "F -0.01 0.04 0.00; H 0.28 -0.84 -0.01", "film's_atoms_within_4_Å_of_that_centre": "H 1.93 0.96 1.31; H -1.39 -0.52 2.06; H -0.62 -2.16 -1.21; H 1.14 -1.90 -1.45; H -1.04 1.15 -2.17; H -2.30 -1.38 -0.31; H 0.91 0.26 2.57; H -2.57 1.23 -0.29; H 2.18 1.79 -0.57; H -0.95 -0.50 -2.74; C 1.50 1.14 2.30; C 0.35 -2.65 -1.33; O -0.60 2.84 1.17; C -1.36 0.49 -2.97; H -2.78 0.51 1.71; C -2.25 -0.02 2.51; H 3.36 -0.51 -0.29; H 2.99 -1.10 1.34; Si 0.48 2.67 2.37; O 0.70 -3.30 1.47; C -2.96 2.25 -0.36; C -2.98 -2.22 -0.50; H -1.88 0.72 3.22; H -2.45 0.42 -2.94; C 3.02 2.27 -1.08; H 0.30 -3.18 -2.29; C 3.79 -1.00 0.59; Si 0.76 -3.90 -0.05; H 2.32 1.23 3.01"}}, "barrier_to_diffusion_eV": {"r²SCAN+rVV10": 0.49, "rev-vdW-DF2": 0.53, "PBE0-D3(BJ)": 0.5, "r²SCAN": 0.49}, "the_step_across_that_top_in_r²SCAN+rVV10": {"gas's_move_Å": 2.3, "film's_largest_move_Å": 1.8, "smallest_ring_found_that_the_gas_passes_through": "our search found none, but can miss a large one", "top_above_the_minima_on_its_two_sides,_at_the_relaxations'_settings_eV": [0.16, 0.2]}}, "cell 3": {"search": "The potential tried 73 windows and relaxed 88 hops among 109 sites, in 50,355 force calls. The path repeats after 11.7 Å. DFT was run at 5 of its 9 tops, and at 9 of rival paths.", "highest_top": {"energy_above_the_free_gas_eV": {"r²SCAN+rVV10": -0.23, "rev-vdW-DF2": -0.12, "PBE0-D3(BJ)": -0.15, "r²SCAN": -0.11}, "r²SCAN+rVV10": {"it_is": "a converged saddle", "zero-point_energy_above_the_free_gas's_eV": 0.08, "gas's_wavenumbers_per_cm": [150, 230, 750, 870, 3330], "gas's_bonds_Å": [0.962], "nearest_contacts_Å": "H···O 1.58, F···H 2.30, F···H 2.46, H···Si 2.59, F···H 2.62, H···Si 2.72", "gas's_Bader_charge": -0.06, "from_its_centre_to_the_untouched_film's_nearest_atom_Å": 1.2, "film's_largest_move_Å": "H 1.16", "film's_strain_energy_eV": 0.3, "film's_bonds_changed": "none", "gas's_atoms_from_its_centre_Å": "F 0.02 -0.04 0.02; H -0.41 0.76 -0.29", "film's_atoms_within_4_Å_of_that_centre": "H 0.52 -1.49 -1.71; O -1.16 2.12 -0.56; H -0.12 -1.38 2.07; H -1.14 0.69 2.24; H 1.77 -0.37 -2.22; H 1.63 -1.40 1.93; C 0.99 -1.04 -2.58; C 0.81 -1.22 2.63; H 0.85 -0.17 2.93; C -2.05 1.25 2.00; H -2.75 0.54 1.54; Si -1.70 2.67 0.90; O -0.71 1.26 -2.95; H -3.13 -0.48 -0.93; H 3.30 -0.16 -0.11; Si -1.17 2.58 -2.16; Si -0.20 -0.12 -3.63; H 1.48 -1.82 -3.17; O -0.57 3.66 1.51"}}, "barrier_to_diffusion_eV": {"r²SCAN+rVV10": 0.33, "rev-vdW-DF2": 0.39, "PBE0-D3(BJ)": 0.33, "r²SCAN": 0.33}, "the_step_across_that_top_in_r²SCAN+rVV10": {"gas's_move_Å": 4.0, "film's_largest_move_Å": 1.1, "smallest_ring_found_that_the_gas_passes_through": "our search found none, but can miss a large one", "top_above_the_minima_on_its_two_sides,_at_the_relaxations'_settings_eV": [0.29, 0.3]}}, "cell 4": {"search": "The potential tried 74 windows and relaxed 79 hops among 112 sites, in 46,922 force calls. The path repeats after 12.0 Å. DFT was run at 6 of its 11 tops, and at 10 of rival paths.", "highest_top": {"energy_above_the_free_gas_eV": {"r²SCAN+rVV10": -0.18, "rev-vdW-DF2": -0.04, "PBE0-D3(BJ)": -0.06, "r²SCAN": -0.05}, "r²SCAN+rVV10": {"zero-point_energy_above_the_free_gas's_eV": 0.08, "gas's_wavenumbers_per_cm": [180, 260, 750, 880, 3260], "gas's_bonds_Å": [0.965], "nearest_contacts_Å": "H···O 1.54, F···H 2.32, F···H 2.33, F···H 2.49, H···Si 2.59, H···O 2.61", "gas's_Bader_charge": -0.06, "from_its_centre_to_the_untouched_film's_nearest_atom_Å": 1.32, "film's_largest_move_Å": "H 1.12", "film's_strain_energy_eV": 0.33, "film's_bonds_changed": "none", "gas's_atoms_from_its_centre_Å": "F 0.02 -0.01 0.04; H -0.46 0.25 -0.75", "film's_atoms_within_4_Å_of_that_centre": "H 0.24 1.85 1.40; H 1.92 -1.36 -0.09; O -1.20 0.70 -2.02; H 2.50 0.27 0.15; O -1.25 -0.66 2.33; H -2.43 1.13 0.71; C 2.69 -0.66 -0.40; O -2.21 -1.90 0.16; O 1.32 0.48 -2.65; Si -0.02 0.10 3.08; C 0.23 1.82 2.50; Si -1.66 -2.07 1.67; H 1.37 2.70 -0.81; O 1.35 -0.77 2.92; Si -0.15 0.65 -3.29; C -2.90 1.75 -0.07; Si -2.80 0.91 -1.69; O -0.41 -3.08 1.60; Si 2.67 -0.35 -2.22; H 0.58 -3.32 -1.05; H -2.38 2.71 -0.09; H 1.20 2.19 2.85; H 3.66 -1.04 -0.08; H -0.55 2.49 2.87; O -3.53 -0.55 -1.68"}}, "barrier_to_diffusion_eV": {"r²SCAN+rVV10": 0.39, "rev-vdW-DF2": 0.45, "PBE0-D3(BJ)": 0.41, "r²SCAN": 0.39}, "the_step_across_that_top_in_r²SCAN+rVV10": {"gas's_move_Å": 5.0, "film's_largest_move_Å": 1.6, "smallest_ring_found_that_the_gas_passes_through": "Si₁₂O₁₂", "top_above_the_minima_on_its_two_sides,_at_the_relaxations'_settings_eV": [0.23, 0.34]}}, "cell 5": {"search": "The potential tried 73 windows and relaxed 87 hops among 115 sites, in 50,156 force calls. The path repeats after 12.2 Å. DFT was run at 6 of its 8 tops, and at 10 of rival paths.", "highest_top": {"energy_above_the_free_gas_eV": {"r²SCAN+rVV10": -0.19, "rev-vdW-DF2": -0.1, "PBE0-D3(BJ)": -0.1, "r²SCAN": -0.06}, "r²SCAN+rVV10": {"it_is": "the highest of a few structures that were relaxed across the path, as no saddle converged near the proposed one", "zero-point_energy_above_the_free_gas's_eV": 0.03, "gas's_wavenumbers_per_cm": [70, 100, 120, 280, 3970], "gas's_bonds_Å": [0.935], "nearest_contacts_Å": "H···H 2.02, F···H 2.41, H···H 2.41, H···H 2.42, F···H 2.64, F···H 2.69", "gas's_Bader_charge": -0.02, "from_its_centre_to_the_untouched_film's_nearest_atom_Å": 1.89, "film's_largest_move_Å": "H 0.61", "film's_strain_energy_eV": 0.09, "film's_bonds_changed": "none", "gas's_atoms_from_its_centre_Å": "F -0.02 0.04 -0.01; H 0.35 -0.77 0.26", "film's_atoms_within_4_Å_of_that_centre": "H -1.54 -0.43 -1.82; H 2.34 0.03 -0.85; H 0.92 2.34 0.88; H -0.71 -0.91 2.43; H -0.06 0.73 2.59; H -2.73 0.40 0.02; H 0.59 2.13 -1.73; H 1.02 -2.48 1.10; C -0.21 -0.22 3.11; O 0.80 -2.46 -1.98; C -1.59 -1.10 -2.68; C 3.00 -0.79 -1.15; H -0.73 1.64 -2.79; Si 2.20 -2.45 -1.12; C -0.05 2.46 -2.56; C 1.76 -3.09 0.56; Si 0.08 -1.66 -3.20; C -3.40 1.21 -0.26; H -3.03 1.65 -1.19; C 0.82 3.42 1.05; O 1.06 -0.42 -3.60; H -2.20 -1.96 -2.40; O -1.94 3.03 1.30; O 2.58 -0.81 2.72; H 3.61 1.31 0.69; H 0.76 3.90 0.07; H 3.88 -0.79 -0.49"}}, "barrier_to_diffusion_eV": {"r²SCAN+rVV10": 0.38, "rev-vdW-DF2": 0.42, "PBE0-D3(BJ)": 0.39, "r²SCAN": 0.38}, "the_step_across_that_top_in_r²SCAN+rVV10": {"gas's_move_Å": 2.7, "film's_largest_move_Å": 1.8, "smallest_ring_found_that_the_gas_passes_through": "our search found none, but can miss a large one", "top_above_the_minima_on_its_two_sides,_at_the_relaxations'_settings_eV": [0.37, 0.24]}}}, "notes_on_the_results": {"doubts": ["The search in cell 1 stopped at its limit, so a lower path is more likely to have been missed there.", "In cell 3, r²SCAN+rVV10 confirmed no saddle at 1 of the path's tops, and slid well aside and below the proposal there, so the value may be too low.", "The search in cell 3 stopped at its limit, so a lower path is more likely to have been missed there.", "The search in cell 4 stopped at its limit, so a lower path is more likely to have been missed there.", "The search in cell 5 stopped at its limit, so a lower path is more likely to have been missed there."]}, "run_times": ["r²SCAN+rVV10 relaxation and vibrations of the free gas, in VASP (2 atoms): 341 s on 16 vCPUs (Intel Xeon).", "single points in r²SCAN+rVV10, then rev-vdW-DF2, then r²SCAN, then PBE0-D3(BJ), in VASP, 16 runs (2 to 145 atoms): 238 to 1,721 s each on 16 vCPUs (AMD EPYC, Intel Xeon).", "r²SCAN+rVV10 relaxation of the film alone, in VASP, 11 runs (143 atoms): 229 to 922 s each on 16 vCPUs (AMD EPYC, Intel Xeon).", "the search for sites and paths with the learned potential PET-MAD-S 1.6, 5 runs (145 atoms): 7,059 to 10,755 s each on 16 vCPUs (AMD EPYC, Intel Xeon).", "r²SCAN+rVV10 relaxation of the gas at a site, in VASP, 20 runs (145 atoms): 189 to 568 s each on 16 vCPUs (AMD EPYC, Intel Xeon).", "r²SCAN+rVV10 search for the saddle at a top, in VASP, 74 runs (145 atoms): 326 to 4,301 s each on 16 vCPUs (AMD EPYC, Intel Xeon).", "r²SCAN+rVV10 relaxations from both sides of the highest top, in VASP, 5 runs (145 atoms): 836 to 2,295 s each on 16 vCPUs (AMD EPYC, Intel Xeon).", "single points in r²SCAN+rVV10, in VASP, 10 runs (143 atoms): 228 to 384 s each on 16 vCPUs (AMD EPYC, Intel Xeon).", "r²SCAN+rVV10 vibrations of the gas in the held film, in VASP, 10 runs (145 atoms): 565 to 1,010 s each on 16 vCPUs (AMD EPYC, Intel Xeon)."]}